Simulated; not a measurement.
{"formula": "YMg5Sn6", "space_group": "C2/m", "property": "optical response and colour of a metal", "method": {"name": "r²SCAN", "program": "dft", "known_error": "In our tests on 21 metals, its reflectance near 633 nm missed the measured one by 4 percentage points in the median, but by 19 to 28 in copper, TiN and AuAl₂, and in an earlier test by 38 in VN."}, "notes": ["The spectrum is that of independent particles, without local fields or spin–orbit coupling. The free electrons' damping isn't calculated, but taken as 0.1 eV. The transitions between bands are smeared by 0.1 eV, and their lifetimes, which would smooth peaks and dips, are left out.", "A reflectance is a flat surface's at normal incidence, and the colour is that of its mirror reflection in daylight. They and ε are means over polarisations. The film is free-standing and has that mean ε, and the sunlight is AM1.5G. The sphere is far smaller than the wavelength, and a value for a range is a mean over photon energy. The dip is the lowest clear local minimum from 390 to 750 nm, and its place is only rough.", "The lowest plasmon is taken as the first energy at which ε₁ rises through zero with an ε₂ under 2, or under 5 if that zero is sharp. The strongest peak of energy loss can lie far higher. Over 8 eV ε₁ often grazes zero, so the plasmon can be many eV wide, and another zero could have counted. Its energy hasn't been tested against measurement.", "The remaining notes are on the crystal's structure and ground state.", "r²SCAN puts grey tin, the reference for Sn, about 0.1 eV per atom too far below white tin, the metal (against the real difference in Mehl et al., arXiv:2010.07168). So a metal's formation energy can be about 0.1 eV too high for each Sn atom, as our fit to measured intermetallics also finds, with a wide scatter. That changes its energy above the hull only where elemental Sn is a competing phase."], "values": {"unscreened_plasma_energy_of_free_electrons_eV": 5.43, "least_unscreened_plasma_energy_over_polarisations_eV": 3.13, "polarisation_of_plasmon_and_onset": "in the direction in which the crystal conducts best", "lowest_plasmon_eV": 12.94, "interband_onset_eV": null, "reflectance_percent": {"450 nm": 68, "550 nm": 66, "633 nm": 65, "650 nm": 66}, "permittivity_at_633_nm": {"ε1": -6.5, "ε2": 22}, "dip_in_reflectance": {"wavelength_nm": 610, "reflectance_percent": 65}, "interband_ε2": {"0.5 eV": 104, "0.75 eV": 49, "1 eV": 34, "1.25 eV": 27, "1.5 eV": 25, "2 eV": 22, "3 eV": 16, "5 eV": 4.2}, "plasmonic_quality_−ε1/ε2_at_633_nm": 0.29, "colour_CIELAB": {"L*": 85, "a*": 0, "b*": -2, "C*": 2}, "sunlight_absorbed_by_an_opaque_piece_percent": 30, "daylight_through_a_10_nm_film_percent": 18, "width_of_hyperbolic_range_eV": 0.0, "absorption_of_a_small_sphere_in_water_um2_per_um3": {"400 to 700 nm": 10, "700 to 1350 nm": 3.2}, "mean_interband_ε2_from_800_to_2500_nm": 42}, "structure": {"cell": {"a": 9.316, "b": 10.479, "c": 6.216, "beta": 102.15}, "sites": [["Y", "2a", 0, 0, 0], ["Mg", "2d", 0, 0.5, 0.5], ["Mg", "4g", 0, 0.3371, 0], ["Mg", "4h", 0, 0.1642, 0.5], ["Sn", "4i", 0.2548, 0, 0.742], ["Sn", "8j", 0.2447, 0.328, 0.7334]], "relaxed_in": "r²SCAN", "starting_structure": "a calculated one from the Alexandria database"}, "ground_state": {"method": "r²SCAN", "program": "dft", "energy_above_hull_meV_per_atom": 147, "magnetic_order": "none"}, "notes_on_the_results": {"notes": ["The free electrons' plasma energy is 5.43 eV (6.3 along b, 6.2 at 3° from c and 3.1 nearly perpendicular to the bc plane). The plasmon is given for light polarised in the direction in which the crystal conducts best. With the transitions between bands, the lowest plasmon lies at 12.94 eV, where that polarisation's ε₁ rises through zero and ε₂, with the free electrons' part, is 0.19.", "For light polarised in the direction in which the crystal conducts best, the ε₂ of the transitions between bands is already over 1 at 0.3 eV, the lowest energy that is looked at, so no onset is given. A clear window, in which it stays under 1 just above the plasmon, is looked for only where the plasmon lies under 5 eV.", "At 633 nm, by axis, ε is −16 + 20i along b, −16 + 22i at 6° from c and 13 + 26i nearly perpendicular to the bc plane. Depending on the polarisation, the reflectance runs from 53 to 72%, a contrast of 19 points.", "The absorption of a small sphere of it in water has no strong, clear peak between 0.5 and 5 eV, but rises to 80 μm² per μm³ by 5 eV. The sphere's plasmon needs ε₁ near −3.5 and a small ε₂.", "From 0.75 eV to 2.57 eV, ε₁ is negative for one polarisation and positive for another. But to count as hyperbolic it has to be larger in size than ε₂ in both, and no such range is 0.05 eV wide. Within that stretch it comes nearest at 1.52 eV, where ε is −28 + 27i along b and 14 + 24i perpendicular to the bc plane."]}, "run_times": {"this_property": ["r²SCAN single point with independent-particle optics (12 atoms, 252 k-points, 163 bands, k·p interpolation between the k-points): 38 s on 16 vCPUs (AMD EPYC)."]}}